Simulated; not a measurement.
{"formula": "Ba3SrAg", "space_group": "Cm", "property": "Bader charges", "method": {"name": "r²SCAN, with Bader's analysis of the density", "program": "our DFT code", "known_error": "In our tests on over 100 crystals, our DFT code's and VASP's mean charges of an element differed by 0.01 e in the median, and by about 0.3 e at most, in perchlorates, where our DFT code's match a calculation with all the electrons."}, "notes": ["Sites are numbered by element in the order of the structure's list, and are given only where an element's atoms differ by 0.05 e or more.", "A Bader charge is not an oxidation state: in a salt it's usually smaller, and in an alloy it also counts how the atoms share the space.", "Our own script averages the atoms' charges, and gives any maximum of the density on a bond between two like atoms of a non-metal or metalloid to those atoms.", "The remaining notes are on the crystal's structure and ground state.", "r²SCAN can give a metal moments that are too large, or that the real one lacks, and can choose the wrong order."], "caution": "Some of these results are doubtful; see the notes after them.", "values": {"mean_charges_e": null}, "structure": {"cell": {"a": 15.148, "b": 4.666, "c": 15.385, "beta": 110.03}, "sites": [["Ba", "2a", 0, 0, 0], ["Ba", "2a", 0.0167, 0, 0.3778], ["Ba", "2a", 0.2182, 0, 0.8578], ["Ba", "2a", 0.3359, 0, 0.14], ["Ba", "2a", 0.667, 0, 0.2424], ["Ba", "2a", 0.6813, 0, 0.6097], ["Sr", "2a", 0.3478, 0, 0.4776], ["Sr", "2a", 0.4625, 0, 0.7507], ["Ag", "2a", 0.0059, 0, 0.6128], ["Ag", "2a", 0.6686, 0, 0.9998]], "relaxed_in": "r²SCAN", "starting_structure": "a calculated one from the Alexandria database"}, "ground_state": {"method": "r²SCAN", "program": "our DFT code", "energy_above_hull_meV_per_atom": 16, "magnetic_order": "ferromagnetic"}, "notes_on_the_results": {"notes": ["A run for this analysis departs from the ground state's: a moment differs by 0.32 μB. So one of the two isn't converged, or they are in different states. For that reason its figures, which follow, don't count as the crystal's values.", "Bader charges, in e, as each element's mean: Ba +0.43, Sr +0.54 and Ag −1.83.", "Where an element's atoms differ, their charges by site are: Ba1 +0.67, Ba2 +0.10, Ba3 +0.59, Ba4 +0.49, Ba5 +0.06, Ba6 +0.67, Sr1 +0.45, Sr2 +0.62, Ag1 −1.94 and Ag2 −1.72.", "The atoms' regions have mean volumes, in Å³, of: Ba 51.8, Sr 45.1 and Ag 54.9."]}, "run_times": {"this_property": ["Our DFT code, r²SCAN single point with Bader charges (10 atoms, 225 k-points, spin-polarised): 21 min on 16 vCPUs (AMD EPYC)."]}}